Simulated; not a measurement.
{"formula": "CoB2S4O16", "space_group": "P2_1/c", "property": "relaxed structure and formation energy", "method": {"name": "r²SCAN+U (U = 2.3 eV on Co)", "program": "dft", "known_error": "On oxides and halides with a U in our tests, it missed measured formation enthalpies by 0.03 eV per atom and volumes by 1% on average. Its competing phases and elements may have used one too. Put on one zero, their energies agreed within 0.13 meV per atom in nine of ten, but about one magnetic run in fifty ended in another state."}, "notes": ["The hull is built from a list of measured and predicted phases of these elements, in the same method. Most of those were relaxed by a learned potential and then loosely by DFT, which in a few left the potential's cell as it was.", "The energies of the metals with a U, and of O₂, F₂ and Cl₂, each have a shift that is fitted to measured formation enthalpies.", "A label such as S1 counts that element's sites, in the structure's order.", "Our list of phases has no other structure of this formula, so none was compared.", "In our tests on oxides, the gap in r²SCAN with a U missed measured ones by 0.5 eV on average, and was about as often too wide as too narrow.", "r²SCAN+U can choose the wrong magnetic order, or give one to a crystal that really has none."], "caution": "Some of these results are doubtful; see the notes after them.", "structure": {"cell": {"a": 7.896, "b": 8.138, "c": 9.624, "beta": 118.71}, "sites": [["Co", "2a", 0, 0, 0], ["B", "4e", 0.2813, 0.0518, 0.6297], ["S", "4e", 0.0025, 0.6241, 0.1659], ["S", "4e", 0.4463, 0.15, 0.1669], ["O", "4e", -0.0001, 0.1351, 0.1865], ["O", "4e", 0.0618, 0.73, 0.6165], ["O", "4e", 0.1283, 0.0209, 0.6745], ["O", "4e", 0.2011, 0.0726, 0.4569], ["O", "4e", 0.2888, 0.034, 0.0866], ["O", "4e", 0.3701, 0.2017, 0.7184], ["O", "4e", 0.4179, 0.5818, 0.1671], ["O", "4e", 0.452, 0.6953, 0.4151]], "relaxed_in": "r²SCAN+U (U = 2.3 eV on Co)", "before_relaxation": {"source": "a calculated one from the Open Quantum Materials Database", "space_group": "P2_1/c", "cell": {"a": 7.735, "b": 8.081, "c": 9.406, "beta": 117.62}, "sites": [["Co", "2a", 0, 0, 0], ["B", "4e", 0.281, 0.0527, 0.628], ["S", "4e", 0.0014, 0.6277, 0.1685], ["S", "4e", 0.4495, 0.1497, 0.1665], ["O", "4e", 0.0002, 0.1424, 0.1801], ["O", "4e", 0.0663, 0.7271, 0.618], ["O", "4e", 0.1239, 0.0222, 0.6744], ["O", "4e", 0.2062, 0.0773, 0.4529], ["O", "4e", 0.2921, 0.0308, 0.085], ["O", "4e", 0.3697, 0.202, 0.7204], ["O", "4e", 0.4169, 0.5831, 0.1632], ["O", "4e", 0.4442, 0.6967, 0.4167]]}}, "values": {"formation_energy_eV_per_atom": -1.682, "energy_above_hull_meV_per_atom": 0, "band_gap_eV": 3.9, "gap_is_direct": true, "least_direct_gap_eV": 3.9, "density_g_per_cm3": 2.85, "volume_Å3_per_atom": 11.79, "magnetic_order": "antiferromagnetic", "kind_of_order_is_decided_in_this_method": true, "net_moment_μB_per_formula_unit": 0.0, "dimensions_of_bonding": 3, "is_polar": false, "nearest_neighbours_Å": {"S–O": 1.42, "B–O": 1.45, "Co–O": 2.04}, "neighbours": {"Co": "6 O (2 at 2.04, 2 at 2.10 and 2 at 2.11 Å) [CoO₆ octahedron, angles 84 to 96°]", "B": "4 O at 1.45 to 1.49 Å", "S1 and S2": "4 O at 1.42 to 1.54 Å", "O1, O2 and O5": "1 S at 1.43 to 1.45 Å and 1 Co at 2.04 to 2.11 Å (S–O–Co 144 to 151°)", "O3, O4, O6 and O7": "1 B at 1.45 to 1.49 Å and 1 S at 1.52 to 1.54 Å (B–O–S 126 to 136°)", "O8": "1 S at 1.42 Å"}, "lowest_mixture_of_other_formulas": [{"formula": "B2S2O9", "space_group": "C2", "share_of_atoms": 0.565, "formation_energy_eV_per_atom": -1.836, "structure_is_from": "the Materials Project"}, {"formula": "CoS2O7", "space_group": "P-1", "share_of_atoms": 0.435, "formation_energy_eV_per_atom": -1.473, "structure_is_from": "our own calculations"}], "energy_above_that_mixture_meV_per_atom": -4}, "notes_on_the_results": {"notes": ["DFT reaches this structure both by itself and after a learned potential has taken the relaxation's first steps. No distortion of lower symmetry was looked for, except any that an order of spins or orbitals brings, so the crystal may be unstable against one.", "The lowest orders that were compared lie within 1 meV per magnetic atom of each other, so in this method the crystal would order only below about 10 K, if at all, unless other pairs of spins couple more strongly.", "Through its 6 O, Co shares corners with 6 S. Through its 4 O, B shares corners with 4 S. Through its 4 O, S1 shares corners with 2 Co and 2 B. Through its 4 O, S2 shares corners with 1 Co and 2 B.", "The formation energy is relative to Co's fitted energy, α-rhombohedral B, orthorhombic S₈ and O₂'s fitted energy.", "The relaxed crystal is itself among the listed phases, one from OQMD.", "Occupations of the d shells' natural orbitals, out of 1 for each spin, with U = 2.3 eV on Co: Co, majority 1.00 × 3, 0.99 × 2 and minority 1.00, 0.99, 0.09, 0.07, 0.03.", "The electrons with a U may settle in several states, and this is the lowest that a search found in this cell.", "The band gap is direct, at the zone-boundary point k = (0, 0.5, 0.5). The conduction bands are as low at the zone-boundary point k = (0, 0.5, 0), to within 0.01 eV. Here k is in the reciprocal axes of the conventional cell."]}, "run_times": {"relaxation_and_ground_state": ["The learned potential PET-OMat, first guess at the structure, which DFT may not use (46 atoms): 11 s on 4 vCPUs (Intel Xeon).", "r²SCAN+U single point, 19 runs: from 10 s (46 atoms, 3×3×3 k-mesh, light settings) to 76 s (46 atoms, 72 k-points, spin-polarised) on 16 vCPUs (AMD EPYC), summing to 8.8 min.", "r²SCAN+U search for the lowest filling of the orbitals, 2 runs (46 atoms, 6 k-points, spin-polarised, light settings): 5.8 to 15 min each on 4 vCPUs (AMD EPYC).", "r²SCAN+U search for the lowest filling of the orbitals (46 atoms, 6 k-points, spin-polarised, light settings): 26 s on 16 vCPUs (Intel Xeon).", "r²SCAN+U relaxation, 2 runs (46 atoms, spin-polarised, 7 steps): 39 s (16 k-points) and 52 s (3×3×3 k-mesh) on 16 vCPUs (AMD EPYC).", "r²SCAN+U single point with band energies, 2 runs (46 atoms, 72 k-points, spin-polarised): 1.9 min (bands at 94 k-points) and 2.5 min (bands at 129 k-points) on 16 vCPUs (AMD EPYC).", "Together these used 5.5 vCPU-hours."]}}